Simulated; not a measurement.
{"formula": "Cs3HTe", "space_group": "Pm-3m", "property": "orbital make-up of the electronic states", "method": {"name": "r²SCAN+rVV10, with Löwdin's projections of the states", "program": "our DFT code", "known_error": "In our tests on 61 crystals, our DFT code and VASP agreed within 0.05 eV on a centre and 1 point on a share nine times in ten, but another choice of orbitals often changes a share by 10 to 60% of itself, and typically moves a centre by 0.1 eV, or by 0.3 for an early metal's d and 0.7 for a metal's p."}, "notes": ["Our DFT code projects the states on free atoms' orbitals, made orthogonal by Löwdin's method, and our own script averages over energy, so counts and shares are approximate.", "A shell's centre is the mean energy of the middle 80% of its filled states, over all its element's atoms, and its marks are the means around their 10% and 90% points. Its count includes its share of the bonds, so a formally empty shell has one too.", "Energies are from the valence-band top, and states are counted down to −12 eV, or −17 for Cs 5p, Te 5s and Te 5p. A shell may have gaps between its marks, so its centre is a mean and needn't be a level. Weight in a distant band can pull a mark far out, and the centre too.", "The shares of the highest filled and the lowest empty state are means over any states that are degenerate with them. Those within 0.3 eV can differ, since a flatter band nearby can outweigh that state.", "The empty d shell of Cs isn't projected on, so the other atoms' shares take in part of that weight.", "These states are calculated without spin–orbit coupling, which would split Cs 5p and Te 5p.", "The remaining notes are on the crystal's structure and ground state.", "The gap in r²SCAN+rVV10 is typically 20 to 30% too narrow, by our tests.", "With spin–orbit coupling a gap in r²SCAN+rVV10 is usually too narrow, so it needn't be nearer the real one than the gap without."], "caution": "Some of these results are doubtful; see the notes after them.", "structure": {"cell": {"a": 5.815}, "sites": [["Cs", "3c", 0, 0.5, 0.5], ["H", "1b", 0.5, 0.5, 0.5], ["Te", "1a", 0, 0, 0]], "relaxed_in": "r²SCAN+rVV10", "starting_structure": "a calculated one from the Open Quantum Materials Database"}, "values": {"filled_shells": {"Cs 5p": {"electrons_per_atom": 6.0, "centre_eV": -8.77, "lower_mark_eV": -9.4, "upper_mark_eV": -8.4}, "H 1s": {"electrons_per_atom": 1.7, "centre_eV": -1.1, "lower_mark_eV": -3.2, "upper_mark_eV": -0.5}, "Te 5s": {"electrons_per_atom": 1.8, "centre_eV": -8.87, "lower_mark_eV": -9.6, "upper_mark_eV": -8.4}, "Te 5p": {"electrons_per_atom": 5.3, "centre_eV": -0.44, "lower_mark_eV": -0.7, "upper_mark_eV": -0.2}}, "shares_within_0.3_eV_of_the_valence_band_top_percent": {"Te 5p": 89, "H 1s": 4, "the rest": 7}, "shares_within_0.3_eV_of_the_conduction_band_bottom_percent": {"Te 5p": 1, "the rest": 98}, "shares_of_the_highest_filled_state_percent": {"H 1s": 90, "the rest": 10}, "shares_of_the_lowest_empty_state_percent": {"the rest": 100}}, "ground_state": {"method": "r²SCAN+rVV10", "program": "our DFT code", "energy_above_hull_meV_per_atom": 12, "magnetic_order": "none"}, "notes_on_the_results": {"notes": ["The highest energy at which Cs 5p holds most of the states is −8.31 eV, and the next band begins 6.20 eV above that.", "The rest of the states lies in shells that aren't named, such as most elements' outer s, or in no orbital, as between the atoms. At the conduction-band bottom it is so large that the named shells are a poor description. Most metals' empty p shells aren't projected on, so their neighbours' counts and shares take in part of that weight.", "The remaining notes are on the crystal's structure and ground state.", "The crystal's relaxation began in space group Pnma with 20 atoms in the primitive cell, and ended within 0.03 Å of the higher symmetry of space group Pm-3m.", "The crystal lies 12 meV per atom above another structure of this formula, one from Alexandria in space group P6_3/mmc."]}, "run_times": {"this_property": ["Our DFT code, r²SCAN+rVV10 single point with density of states (5 atoms, 5×5×5 k-mesh, 10×10×10 k-mesh for the density of states): 15 s on 4 vCPUs (Intel Xeon)."]}}